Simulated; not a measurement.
{"formula": "KPtF6", "space_group": "R-3", "property": "Bader charges", "method": {"name": "r²SCAN, with Bader's analysis of the density", "program": "our DFT code", "known_error": "In our tests on over 100 crystals, our DFT code's and VASP's mean charges of an element differed by 0.01 e in the median, and by about 0.3 e at most, in perchlorates, where our DFT code's match a calculation with all the electrons."}, "notes": ["A Bader charge is not an oxidation state: in a salt it's usually smaller, and in an alloy it also counts how the atoms share the space.", "Our own script averages the atoms' charges, and gives any maximum of the density on a bond between two like atoms of a non-metal or metalloid to those atoms.", "Electrons between the atoms, as in an electride, count as an atom's unless the density has a maximum there.", "The values leave out spin–orbit coupling.", "The remaining notes are on the crystal's structure and ground state.", "The ground state's two gaps alone don't show whether spin–orbit coupling has inverted the bands.", "Without a U, r²SCAN can turn an insulating oxide or halide with moments into a metal.", "The magnetic orders were compared without spin–orbit coupling, which is strong on Pt, and can change which is lowest.", "r²SCAN can give a metal moments that are too large, or that the real one lacks, and can choose the wrong order."], "caution": "The crystal's structure or ground state is in some doubt; see the notes after the results.", "values": {"mean_charges_e": {"K": 0.93, "Pt": 2.29, "F": -0.54}, "mean_basin_volumes_Å3": {"K": 19.0, "Pt": 11.1, "F": 14.1}}, "structure": {"cell": {"a": 7.391, "c": 7.287}, "sites": [["K", "3a", 0, 0, 0], ["Pt", "3b", 0, 0, 0.5], ["F", "18f", 0.0599, 0.2301, 0.6545]], "relaxed_in": "r²SCAN", "starting_structure": "a calculated one from the Materials Cloud three-dimensional crystals database, as copied in the data set Massive Atomic Diversity"}, "ground_state": {"method": "r²SCAN", "program": "our DFT code", "energy_above_hull_meV_per_atom": 0, "magnetic_order": "ferromagnetic", "kind_of_order_is_decided_in_this_method": false}, "notes_on_the_results": {"notes": ["The remaining notes are on the crystal's structure and ground state.", "The magnetic order is undecided, since the lowest states are too close to rank with confidence.", "The Pt ions lie on a symmetry axis and, by a rough count from the net moment, may have their d level partly filled. Uniform strains that split it led to no clearly lower state, but no run started from a Jahn–Teller distortion that alternates from ion to ion. So r²SCAN could have missed a gap that needs such a distortion, or an order of the orbitals or charges."]}, "run_times": {"this_property": ["Our DFT code, r²SCAN single point with Bader charges (8 atoms, 896 k-points, spin-polarised): 23 s on 16 vCPUs (AMD EPYC)."]}}